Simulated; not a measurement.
{"formula": "RhPd3Sn2", "space_group": "Pmc2_1", "property": "electric field gradients and quadrupole couplings", "method": {"name": "r²SCAN", "program": "our DFT code", "known_error": "In our tests on 74 crystals, 83 quadrupole couplings of various elements lay typically 10% from the measured ones, and within 25% four times in five, though small ones can be far off."}, "notes": ["The gradients are for atoms at rest. Vzz is the tensor's principal value of largest size. A coupling is the size of eQVzz/h, for the isotope's tabulated quadrupole moment Q (Stone, IAEA, INDC(NDS)-0833, 2021). A site's number counts its element's sites in the structure's order.", "Spin–orbit coupling is left out, which can move the gradients at and beside Sn. In our tests it moved some heavy elements' by next to nothing, and Bi's in Bi₂Se₃ by over half."], "caution": "Some of these results are doubtful; see the notes after them.", "structure": {"cell": {"a": 4.206, "b": 8.188, "c": 5.765}, "sites": [["Pd", "2a", 0, 0.0406, 0], ["Pd", "2a", 0, 0.3126, 0.4062], ["Pd", "2b", 0.5, 0.1851, 0.7216], ["Rh", "2b", 0.5, 0.4566, 0.1167], ["Sn", "2a", 0, 0.3668, 0.861], ["Sn", "2b", 0.5, 0.1439, 0.2575]], "relaxed_in": "r²SCAN", "starting_structure": "a guess, made by putting other elements into a known structure and scaling its cell"}, "values": {"sites": {"Pd1": {"Vzz_1e21_V_per_m2": -4.59, "asymmetry": 0.31, "Vzz_axis": "at 71° to its shortest bond (to Sn)", "isotope": "105Pd", "quadrupole_coupling_size_MHz": 73.2, "highest_NQR_line_MHz": 21.6}, "Pd2": {"Vzz_1e21_V_per_m2": 3.83, "asymmetry": 0.49, "Vzz_axis": "at 65° to its shortest bond (to Sn)", "isotope": "105Pd", "quadrupole_coupling_size_MHz": 61.1, "highest_NQR_line_MHz": 17.6}, "Pd3": {"Vzz_1e21_V_per_m2": 3.47, "asymmetry": 0.23, "Vzz_axis": "at 18° to its shortest bond (to Sn)", "isotope": "105Pd", "quadrupole_coupling_size_MHz": 55.3, "highest_NQR_line_MHz": 16.4}, "Rh": {"Vzz_1e21_V_per_m2": -4.13, "asymmetry": 0.57}, "Sn1": {"Vzz_1e21_V_per_m2": 12.0, "asymmetry": 0.32}, "Sn2": {"Vzz_1e21_V_per_m2": 10.3, "asymmetry": 0.52}}}, "ground_state": {"method": "r²SCAN", "program": "our DFT code", "energy_above_hull_meV_per_atom": 2, "magnetic_order": "none"}, "notes_on_the_results": {"notes": ["By Löwdin's projections, Pd1's d orbitals hold 9.41 electrons, and dxy + dx²−y² − (dxz + dyz)/2 − dz² is −0.03, with z along the axis of Vzz; Pd2's d orbitals hold 9.36 electrons, and dxy + dx²−y² − (dxz + dyz)/2 − dz² is +0.01, with z along the axis of Vzz; Pd3's d orbitals hold 9.38 electrons, and dxy + dx²−y² − (dxz + dyz)/2 − dz² is +0.02, with z along the axis of Vzz. These counts move charge from anions to cations, so they compare only between sites with like neighbours, and to about 0.03 electron. A positive imbalance makes Vzz more positive, but uneven p orbitals, which aren't counted, often outweigh it.", "The gradient at Pd1, Pd2 and Pd3 is what is left of large parts that cancel. In our repeats of gradients over 0.3 × 10²¹ V/m² that passed our other checks, our DFT code's and VASP's sizes differed by over a quarter at 3 of 36 sites of Pd and 12 of 55 of Pt.", "At Rh, Sn1 and Sn2, a coarser mesh of k-points may change the gradient by up to a quarter, or by 0.04 × 10²¹ V/m² where it is small."]}, "run_times": {"this_property": ["Our DFT code, r²SCAN single point with electric field gradients, 2 runs (12 atoms): 19 s (972 k-points) and 25 s (480 k-points) on 16 vCPUs.", "Our DFT code, r²SCAN single point (12 atoms, 480 k-points): 47 s on 16 vCPUs (Intel Xeon).", "Together these used 24 vCPU-minutes."]}}